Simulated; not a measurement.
{"formula": "BaYMn2O5", "space_group": "P4/mmm", "property": "plasma frequency and Fermi velocity", "method": {"name": "r²SCAN+U (U = 1.7 eV on Mn)", "program": "The DFT code and BoltzTraP2 26.3.1", "known_error": "In our tests on 28 metals, its plasma frequencies missed the measured ones by 13% in the median and were mostly too high, most of all in the magnets Fe and FeSn, at 1.7 and 2.6 times the measured."}, "notes": ["BoltzTraP2 interpolated the bands from 405 irreducible k-points. The sums over the Fermi surface are at 300 K, without spin–orbit coupling. The plasma frequency is Drude's, unscreened. All electrons are taken to have one mean free path λ, which isn't calculated. Correlations that make electrons heavier are left out.", "These figures depend on the U, and this method can leave a real Mott insulator metallic.", "These are the figures of the magnetic order that is given, and can change much with that order.", "The remaining notes are on the crystal's structure and ground state.", "A measured crystal that otherwise matches it is reported with a distortion to a lower symmetry, which the calculated one lacks.", "r²SCAN+U can choose the wrong magnetic order, or give one to a crystal that really has none."], "caution": "Some of these results are doubtful; see the notes after them.", "structure": {"cell": {"a": 3.933, "c": 7.602}, "sites": [["Ba", "1a", 0, 0, 0], ["Y", "1b", 0, 0, 0.5], ["Mn", "2h", 0.5, 0.5, 0.268], ["O", "1c", 0.5, 0.5, 0], ["O", "4i", 0, 0.5, 0.3154]], "relaxed_in": "r²SCAN+U (U = 1.7 eV on Mn)", "starting_structure": "a calculated one from the Materials Project"}, "values": {"plasma_frequency_eV": 2.67, "rms_fermi_velocity_1e5_m_per_s": 6.55, "resistivity_times_mean_free_path_1e-16_ohm_m2": 45.2, "lowest_plasma_frequency_eV": 0.03, "highest_plasma_frequency_eV": 3.27, "resistivity_times_mean_free_path_along_best_axis_1e-16_ohm_m2": 30.1, "resistivity_times_mean_free_path_along_worst_axis_1e-16_ohm_m2": null}, "ground_state": {"method": "r²SCAN+U", "program": "dft", "energy_above_hull_meV_per_atom": 0, "magnetic_order": "antiferromagnetic", "kind_of_order_is_decided_in_this_method": false}, "notes_on_the_results": {"notes": ["The plasma frequency is 3.27 eV in the ab plane and 0.03 along c, with a root mean square of 2.67.", "The resistivity times λ is 30.1 × 10⁻¹⁶ Ω m² in the ab plane and over 100000 along c, with a harmonic mean of 45.2. A product of over 999 isn't given as a value, since it is only rough, and the k-mesh's noise can make it far too low.", "A plasma frequency under 0.2 eV may be mostly the k-mesh's noise.", "The remaining notes are on the crystal's structure and ground state.", "The Mn ions lie on a symmetry axis and, by a rough count from the net moment, may have their d level partly filled, and no run started from a Jahn–Teller distortion that alternates from ion to ion. So r²SCAN+U could have missed a gap that needs such a distortion, or an order of the orbitals or charges.", "The crystal comes out as a metal with its U, which suits insulators: a U favours moments, and an order of charges or orbitals that would open a gap can be missed."]}, "run_times": {"this_property": ["r²SCAN+U single point with band energies, 5 runs (9 atoms, 810 k-points, spin-polarised): from 17 s (bands at 175 k-points) to 48 s (bands at 320 k-points) on 16 vCPUs, summing to 2.6 min.", "BoltzTraP2, band interpolation and Boltzmann transport, 3 runs (9 atoms, 2 bands): from 3 s (72 irreducible k-points) to 4 s (405 irreducible k-points) on 4 vCPUs (Intel Xeon), summing to 10 s.", "Together these used 42 vCPU-minutes."]}}